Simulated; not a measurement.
{"formula": "CsRbPdCl4", "space_group": "Pmmm", "property": "effective masses", "method": {"name": "r²SCAN+rVV10 without spin–orbit coupling or phonons, as the bare bands' conductivity masses, averaged over each edge's carriers at 300 K", "program": "The DFT code and BoltzTraP2 26.3.1"}, "notes": ["A carrier's mass is the harmonic mean over directions.", "The distance to the next band is the least at one k-point, among the states within 0.1 eV of the edge.", "Coordinates of k are in the reciprocal axes of the conventional cell.", "The remaining notes are on the crystal's structure and ground state.", "In our tests on compounds of Rh, Ir, Pd, Pt or Au with oxygen or a halogen, the gap in r²SCAN+rVV10 was typically 30 to 50% narrower than HSE06's, which may itself be too wide."], "caution": "Some of these results are doubtful; see the notes after them.", "values": {"electron_mass_mₑ": 1.5, "electron_masses_by_direction_mₑ": {"along b": 0.84, "along c": 1.2, "along a": 25}, "electron_density_of_states_mass_mₑ": 2.5, "effective_density_of_conduction_states_at_300_K_per_cm3": 9.7e+19, "conduction_bottom_at": "zone-boundary point k = (0, 0.5, 0.5)", "distance_to_the_next_conduction_band_eV": 3.63, "hole_mass_mₑ": 9.7, "hole_masses_by_direction_mₑ": {"along a": 4.4, "along b": 19, "along c": 36}, "hole_density_of_states_mass_mₑ": 10, "effective_density_of_valence_states_at_300_K_per_cm3": 8e+20, "valence_top_at": "zone-boundary point k = (0, 0.5, 0.5)", "distance_to_the_next_valence_band_eV": 0.0}, "structure": {"cell": {"a": 4.397, "b": 7.119, "c": 7.533}, "sites": [["Cs", "1a", 0, 0, 0], ["Rb", "1g", 0, 0.5, 0.5], ["Pd", "1d", 0.5, 0, 0.5], ["Cl", "4v", 0.5, 0.2318, 0.2836]], "relaxed_in": "r²SCAN+rVV10", "starting_structure": "a calculated one from the Open Quantum Materials Database"}, "ground_state": {"method": "r²SCAN+rVV10", "program": "dft", "energy_above_hull_meV_per_atom": 9, "magnetic_order": "none"}, "notes_on_the_results": {"notes": ["The gap of these bands, 1.90 eV, is well under HSE06's with spin–orbit coupling, 3.20, so their edges may be other states than the real ones, or have other shapes."], "on_the_method": {"known_error": "We have no test on bands as narrow as its holes', whose masses depend strongly on the functional, and whose real carriers often hop as small polarons."}}, "run_times": {"this_property": ["r²SCAN+rVV10 single point with band energies (7 atoms, 54 k-points, bands at 52 k-points): 12 s on 4 vCPUs (Intel Xeon).", "r²SCAN+rVV10 single point with band energies, 4 runs (7 atoms, 54 k-points): from 10 s (bands at 252 k-points) to 21 s (bands at 320 k-points) on 16 vCPUs (Intel Xeon), summing to 61 s.", "BoltzTraP2, band interpolation and Boltzmann transport (7 atoms, 5 bands, 534 irreducible k-points): 5 s on 4 vCPUs (AMD EPYC).", "Together these used 17 vCPU-minutes."]}}